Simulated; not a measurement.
{"formula": "MgHgS2", "space_group": "Cm", "property": "infrared spectrum", "method": {"name": "r²SCAN, from the harmonic vibrations at Γ and the Born charges", "program": "dft", "known_error": "In our tests of r²SCAN on 200 measured infrared and Raman lines of 41 crystals, half of the frequencies were within 1.6% and nine in ten within 7%, soft ones worst, but no intensity was compared with a measurement."}, "notes": ["By symmetry, the optical modes are 14A′ + 7A″, seen in both Raman and infrared spectra.", "Only a few kinds of bond are examined in naming a mode's motion, so it may also stretch others.", "The lines are at their harmonic, transverse frequencies. Stability away from Γ wasn't calculated. Intensities are areas, averaged over directions and for a mole of the formula as it's written. A relative one has the largest as 100. Brackets give the direction of the field that is absorbed. Only the main shares of the kinetic energy are given.", "The values leave out spin–orbit coupling.", "The remaining notes are on the crystal's structure and ground state.", "The gap in r²SCAN is typically 20 to 30% too narrow, by our tests."], "caution": "Some of these results are doubtful; see the notes after them.", "values": {"infrared_active_lines": 21, "strongest_line_cm-1": 322, "its_intensity_km_per_mol": 258, "total_intensity_km_per_mol": 1488, "highest_polar_longitudinal_frequency_cm-1": 388, "lines": [{"frequency_cm-1": 24, "symmetry": "A″ (∥ b)", "relative_intensity": 0, "raman_active": true, "kinetic_energy": "Hg 94%"}, {"frequency_cm-1": 33, "symmetry": "A′ (⊥ b)", "relative_intensity": 0, "raman_active": true, "kinetic_energy": "Hg 84%"}, {"frequency_cm-1": 53, "symmetry": "A″ (∥ b)", "relative_intensity": 7, "raman_active": true, "kinetic_energy": "S 43%, Mg 33%, Hg 24%"}, {"frequency_cm-1": 57, "symmetry": "A′ (⊥ b)", "relative_intensity": 0, "raman_active": true, "kinetic_energy": "Hg 87%"}, {"frequency_cm-1": 77, "symmetry": "A′ (⊥ b)", "relative_intensity": 11, "raman_active": true, "kinetic_energy": "S 42%, Mg 33%, Hg 25%"}, {"frequency_cm-1": 92, "symmetry": "A″ (∥ b)", "relative_intensity": 0, "raman_active": true, "kinetic_energy": "S 54%, Mg 45%"}, {"frequency_cm-1": 134, "symmetry": "A′ (⊥ b)", "relative_intensity": 21, "raman_active": true, "kinetic_energy": "S 46%, Hg 33%, Mg 21%"}, {"frequency_cm-1": 172, "symmetry": "A′ (⊥ b)", "relative_intensity": 4, "raman_active": true, "kinetic_energy": "S 55%, Mg 27%, Hg 18%"}, {"frequency_cm-1": 210, "symmetry": "A″ (∥ b)", "relative_intensity": 92, "raman_active": true, "kinetic_energy": "S 90%", "motion": "stretches Hg–S"}, {"frequency_cm-1": 215, "symmetry": "A′ (⊥ b)", "relative_intensity": 16, "raman_active": true, "kinetic_energy": "S 68%, Mg 26%", "motion": "stretches Hg–S"}, {"frequency_cm-1": 225, "symmetry": "A′ (⊥ b)", "relative_intensity": 64, "raman_active": true, "kinetic_energy": "S 88%", "motion": "stretches Hg–S"}, {"frequency_cm-1": 225, "symmetry": "A″ (∥ b)", "relative_intensity": 0, "raman_active": true, "kinetic_energy": "S 93%", "motion": "stretches Hg–S"}, {"frequency_cm-1": 259, "symmetry": "A′ (⊥ b)", "relative_intensity": 41, "raman_active": true, "kinetic_energy": "S 85%", "motion": "stretches Hg–S"}, {"frequency_cm-1": 261, "symmetry": "A′ (⊥ b)", "relative_intensity": 18, "raman_active": true, "kinetic_energy": "S 87%", "motion": "stretches Hg–S"}, {"frequency_cm-1": 287, "symmetry": "A′ (⊥ b)", "relative_intensity": 3, "raman_active": true, "kinetic_energy": "S 94%", "motion": "stretches Hg–S"}, {"frequency_cm-1": 322, "symmetry": "A′ (⊥ b)", "relative_intensity": 100, "raman_active": true, "kinetic_energy": "Mg 63%, S 37%", "motion": "stretches Mg–S"}, {"frequency_cm-1": 329, "symmetry": "A′ (⊥ b)", "relative_intensity": 13, "raman_active": true, "kinetic_energy": "Mg 57%, S 43%", "motion": "stretches Mg–S"}, {"frequency_cm-1": 336, "symmetry": "A″ (∥ b)", "relative_intensity": 36, "raman_active": true, "kinetic_energy": "Mg 54%, S 46%", "motion": "stretches Mg–S"}, {"frequency_cm-1": 339, "symmetry": "A′ (⊥ b)", "relative_intensity": 21, "raman_active": true, "kinetic_energy": "Mg 57%, S 43%", "motion": "stretches Mg–S"}, {"frequency_cm-1": 348, "symmetry": "A″ (∥ b)", "relative_intensity": 53, "raman_active": true, "kinetic_energy": "Mg 55%, S 45%", "motion": "stretches Mg–S"}, {"frequency_cm-1": 350, "symmetry": "A′ (⊥ b)", "relative_intensity": 76, "raman_active": true, "kinetic_energy": "Mg 52%, S 48%", "motion": "stretches Mg–S"}]}, "structure": {"cell": {"a": 13.597, "b": 4.113, "c": 7.047, "beta": 100.27}, "sites": [["Mg", "2a", 0, 0, 0], ["Mg", "2a", 0.2533, 0, 0.7495], ["Hg", "2a", 0.5029, 0, 0.5053], ["Hg", "2a", 0.7493, 0, 0.2364], ["S", "2a", 0.0709, 0, 0.7035], ["S", "2a", 0.3114, 0, 0.4403], ["S", "2a", 0.5571, 0, 0.1745], ["S", "2a", 0.8171, 0, 0.9194]], "relaxed_in": "r²SCAN", "starting_structure": "a calculated one from the Alexandria database"}, "ground_state": {"method": "r²SCAN", "program": "dft", "energy_above_hull_meV_per_atom": 36, "magnetic_order": "none"}, "notes_on_the_results": {"notes": ["The second strongest line, at 210 cm⁻¹, is 92% as strong as the strongest, so a small error could make them change places.", "The Born charges, as means over directions and each element's atoms, are 1.97 for Mg, 2.50 for Hg and −2.24 for S."]}, "run_times": {"this_property": ["r²SCAN DFPT Γ-point phonons, permittivity and Born charges with their ground state (8 atoms, 128 k-points, further k-points of its own for the field's response): 71 s on 16 vCPUs (AMD EPYC)."]}}